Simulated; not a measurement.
{"formula": "La2CuSnSe5", "space_group": "Cmc2_1", "property": "plasma frequency and Fermi velocity", "method": {"name": "r²SCAN+rVV10", "program": "The DFT code and BoltzTraP2 26.3.1", "known_error": "In our tests on 28 metals, its plasma frequencies missed the measured ones by 13% in the median and were mostly too high, most of all in the magnets Fe and FeSn, at 1.7 and 2.6 times the measured."}, "notes": ["BoltzTraP2 interpolated the bands from 1602 irreducible k-points. The sums over the Fermi surface are at 300 K, without spin–orbit coupling. The plasma frequency is Drude's, unscreened. All electrons are taken to have one mean free path λ, which isn't calculated. Correlations that make electrons heavier are left out."], "structure": {"cell": {"a": 4.11, "b": 17.538, "c": 12.261}, "sites": [["La", "4a", 0, 0.1155, 0], ["La", "4a", 0, 0.1179, 0.3804], ["Cu", "4a", 0, 0.4956, 0.7013], ["Sn", "4a", 0, 0.1882, 0.6851], ["Se", "4a", 0, 0.0385, 0.6244], ["Se", "4a", 0, 0.2923, 0.0254], ["Se", "4a", 0, 0.297, 0.35], ["Se", "4a", 0, 0.3533, 0.6873], ["Se", "4a", 0, 0.4934, 0.3963]], "relaxed_in": "r²SCAN+rVV10", "starting_structure": "a calculated one from the Alexandria database"}, "values": {"plasma_frequency_eV": 2.02, "rms_fermi_velocity_1e5_m_per_s": 3.44, "resistivity_times_mean_free_path_1e-16_ohm_m2": 44.8, "lowest_plasma_frequency_eV": 1.83, "highest_plasma_frequency_eV": 2.24, "resistivity_times_mean_free_path_along_best_axis_1e-16_ohm_m2": 37.3, "resistivity_times_mean_free_path_along_worst_axis_1e-16_ohm_m2": 51.5}, "ground_state": {"method": "r²SCAN+rVV10", "program": "dft", "energy_above_hull_meV_per_atom": 60, "magnetic_order": "none"}, "notes_on_the_results": {"notes": ["The plasma frequency is 2.24 eV along c, 1.97 along b and 1.83 along a, with a root mean square of 2.02. On their own k-mesh, these sums have 0.32 states per eV and atom at the Fermi level.", "The resistivity times λ is 37.3 × 10⁻¹⁶ Ω m² along c, 48.3 along b and 51.5 along a, with a harmonic mean of 44.8."]}, "run_times": {"this_property": ["r²SCAN+rVV10 single point with band energies, 10 runs (18 atoms, 120 k-points): from 23 s (bands at 48 k-points) to 4.2 min (bands at 605 k-points) on 16 vCPUs (Intel Xeon), summing to 29 min.", "BoltzTraP2, band interpolation and Boltzmann transport, 5 runs (18 atoms): from 2 s (4 bands, 48 irreducible k-points) to 11 s (5 bands, 1,602 irreducible k-points) on 4 vCPUs (Intel Xeon), summing to 21 s.", "Together these used 7.7 vCPU-hours."]}}